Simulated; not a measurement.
{"formula": "AlSiS3", "space_group": "P-31m", "property": "spin–orbit splittings at the band edges", "method": {"name": "r²SCAN with spin–orbit coupling", "program": "dft", "known_error": "In our tests on 11 semiconductors with no atom heavier than tellurium, r²SCAN's split-off energies were typically 5% under the measured ones (in Carrier and Wei, arXiv:cond-mat/0403409), while its gaps are usually too narrow, and its spin splittings have had only one test against measurement (Sakano et al., arXiv:1205.3005)."}, "notes": ["The bands, and so the gap, were made self-consistent with spin–orbit coupling, with no atom moved.", "The crystal has an inversion, which with time reversal keeps every level twofold, so no band's spins are split.", "Coordinates of k are in the reciprocal axes of the conventional cell.", "The remaining notes are on the crystal's structure and ground state.", "The gap in r²SCAN+rVV10 is typically 20 to 30% too narrow, by our tests."], "structure": {"cell": {"a": 5.94, "c": 6.411}, "sites": [["Al", "2c", "1/3", "2/3", 0], ["Si", "2e", 0, 0, 0.1718], ["S", "6k", 0.3525, 0, 0.2398]], "relaxed_in": "r²SCAN+rVV10", "starting_structure": "a calculated one from the Alexandria database"}, "values": {"r²SCAN_gap_without_the_coupling_eV": 2.58, "r²SCAN_gap_with_the_coupling_eV": 2.58, "valence_top_at": "near k = (0.25, 0.25, 0.17)", "conduction_bottom_at": "near k = (0.33, 0.33, 0.29)", "valence_spin_splitting_meV": 0, "valence_spin_splitting_coefficient_α_eV_Å": 0, "conduction_spin_splitting_meV": 0, "conduction_spin_splitting_coefficient_α_eV_Å": 0}, "ground_state": {"method": "r²SCAN+rVV10", "program": "dft", "energy_above_hull_meV_per_atom": 47, "magnetic_order": "none"}, "notes_on_the_results": {"notes": ["Without the coupling, neither edge is a threefold level that lies clear of the other bands, so no split-off energy is given.", "The remaining notes are on the crystal's structure and ground state.", "An estimate puts this formula's other structure higher. It rests on a stored DFT result in the DFT code's r²SCAN, shifted by a fit to the scale of the DFT code's r²SCAN+rVV10. Only the shift depends on a structure that a learned potential relaxed."]}, "run_times": {"this_property": ["r²SCAN single point, 2 runs (10 atoms): 5 s (4×4×4 k-mesh) and 8 s (294 k-points) on 4 vCPUs (AMD EPYC).", "r²SCAN single point with band energies, 3 runs (10 atoms, 4×4×4 k-mesh): from 7 s (bands at 45 k-points) to 11 s (bands at 63 k-points) on 4 vCPUs (AMD EPYC), summing to 27 s.", "r²SCAN+SOC single point with band energies (10 atoms, 4×4×4 k-mesh, with a search for the band edges over many further k-points): 7 s on 16 vCPUs (AMD EPYC).", "Together these used 4.5 vCPU-minutes."]}}